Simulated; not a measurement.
{"formula": "Cu2MgCr4S8", "space_group": "R-3m", "property": "magnetic ordering temperature, exchange couplings and magnons", "method": {"name": "r²SCAN fit to collinear orders' energies, with a classical Monte Carlo", "program": "The DFT code and UppASD 6.0.2", "known_error": "On insulators in our tests, it came within a quarter of the measured ordering temperature for 8 of 17, and was mostly too high."}, "notes": ["The couplings are from the energies of collinear orders, with the relaxed crystal held. 19 runs were made, in cells of up to 30 atoms. The k-meshes have 36 to 100 points.", "The Curie–Weiss temperature is much rougher than an ordering temperature, and can have the wrong sign where couplings compete.", "A coupling's neighbours are the number of such pairs that an atom of its first site has, on average.", "With the same couplings, quantum spins S would have mean-field and Curie–Weiss temperatures (S + 1)/S times as large as these classical ones.", "For Cr, Mn, Fe and Ni, r²SCAN's couplings are about 1.2 to 2.2 times too strong (judging by Alaei et al., arXiv:2504.15764). Classical spins order too low, which partly hides that in the temperature.", "An element's sites are numbered as they come in the structure.", "The remaining notes are on the crystal's structure and ground state.", "r²SCAN can choose the wrong magnetic order, or give one to a crystal that really has none."], "caution": "Some of these results are doubtful; see the notes after them.", "structure": {"cell": {"a": 7, "c": 17.822}, "sites": [["Cu", "6c", 0, 0, 0.1407], ["Mg", "3a", 0, 0, 0], ["Cr", "3b", 0, 0, 0.5], ["Cr", "9e", 0.5, 0, 0], ["S", "6c", 0, 0, 0.2635], ["S", "18h", 0.1576, 0.8424, 0.5852]], "relaxed_in": "r²SCAN", "starting_structure": "a calculated one from the Materials Project"}, "values": {"curie_temperature_K": 52, "mean_field_temperature_K": 130, "curie_weiss_temperature_K": 121, "model_keeps_the_order": true, "magnon_bandwidth_meV": null, "mean_spins_with_what_they_induce_μB": {"Cr2": 3.0, "Cr1": 3.0}, "chief_couplings": [{"pair": "Cr2–Cr2", "distance_Å": 3.5, "neighbours": 4, "J_meV": 5.35}, {"pair": "Cr2–Cr2", "distance_Å": 7.0, "neighbours": 2, "J_meV": -2.09}, {"pair": "Cr2–Cr2", "distance_Å": 7.0, "neighbours": 4, "J_meV": -1.4}, {"pair": "Cr2–Cr2", "distance_Å": 7.18, "neighbours": 2, "J_meV": -1.93}, {"pair": "Cr2–Cr1", "distance_Å": 3.59, "neighbours": 2, "J_meV": 7.59}, {"pair": "Cr2–Cr1", "distance_Å": 6.12, "neighbours": 4, "J_meV": 0.46}]}, "ground_state": {"method": "r²SCAN", "program": "dft", "energy_above_hull_meV_per_atom": 20, "magnetic_order": "ferromagnetic"}, "notes_on_the_results": {"notes": ["They are fitted to E = −Σ J e·e over pairs of unit vectors, so a positive J favours parallel spins. There are 11 couplings, out to 7.2 Å, which take in those of longer bonds. Of the couplings, 5 are too small to tell from none, and taken as none. The fit misses the energies by 0.54 meV per spin, where those energies span 29 meV per spin. With only 7 of the couplings it misses by 1.2, so the others may be standing in for something else, and the results are rough.", "All of one atom's couplings add up to: Cr2 +24.8, Cr1 +51.0 meV.", "Cooled in UppASD, the model ends in a spiral with a period of about 36 Å, 0.05 meV per spin below this order. That gain is only 0.3% of the cooled state's energy. In that state the Cr2–Cr2 pairs at 3.50 Å that are parallel in this order have a mean cosine of +0.91, and the Cr2–Cr2 pairs at 7.00 Å that are parallel in this order have a mean cosine of +0.67. That is so near to this order that it counts as the same.", "Since this order isn't stable in the model, it has no magnons.", "The remaining notes are on the crystal's structure and ground state.", "The crystal's relaxation began in space group P1 with 15 atoms in the primitive cell, and ended within 0.03 Å of the higher symmetry of space group R-3m.", "Learned potentials relaxed some other structures of this formula and put them higher, and DFT didn't calculate them, so one may still be lower.", "Without a U, the gap in r²SCAN of a compound with moments on an open d shell can be several times too narrow."]}, "run_times": {"this_property": ["r²SCAN single point, 19 runs (spin-polarised): from 17 s (30 atoms, 36 k-points) to 2.1 min (30 atoms, 60 k-points) on 16 vCPUs, summing to 13 min.", "UppASD, classical Heisenberg Monte Carlo temperature scan with the model's ground state (4 spins and 36 couplings per cell, supercells of some thousands of spins): 3.2 min on 16 vCPUs (Intel Xeon).", "Together these used 4.2 vCPU-hours."]}}